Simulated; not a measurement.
{"formula": "NbSi2", "space_group": "P6_222", "property": "relaxed structure and ground state", "method": {"name": "BEEF-vdW", "program": "VASP 6.6.1", "in_general": "The crystal is relaxed with density functional theory in VASP, a plane-wave PAW code, using BEEF-vdW, a nonlocal van der Waals functional that was trained on molecules, solids and surfaces, with spin. DFT starts from a learned potential's guess (PET-MAD or PET-OMat) where that lies near the starting structure, and from the starting structure too where the guess goes far. A few collinear magnetic orders are tried wherever a moment survives, and the relaxation keeps the starting symmetry unless such an order lowers it. All this is at 0 K, for perfectly ordered crystals, without zero-point energy, spin–orbit coupling or a Hubbard U. VASP gives the energies, forces and stresses, and our own optimiser moves the atoms and the cell, with the stress corrected for the finite cutoff."}, "structure": {"cell": {"a": 4.803, "c": 6.606}, "sites": [["Nb", "3c", 0.5, 0, 0], ["Si", "6i", 0.1589, 0.3178, 0]], "relaxed_in": "BEEF-vdW", "starting_structure": "a measured one from the Crystallography Open Database", "before_relaxation": {"space_group": "P6_222", "cell": {"a": 4.797, "c": 6.592}, "sites": [["Nb", "3c", 0.5, 0, 0], ["Si", "6i", 0.1593, 0.3186, 0]]}}, "values": {"volume_Å3_per_atom": 14.66, "density_g_per_cm3": 5.63, "formation_energy_eV_per_atom": -0.536, "band_gap_eV": 0.0, "magnetic_order": "none"}, "measured": ["Measured at an unlisted temperature: a = 4.797 Å and c = 6.592 Å (Materials Research Society Symposia Proceedings 646 N4.3.1, 2001; COD 1532204). The relaxed volume is 0.5% larger. In the measured cell, the relaxed fractional coordinates put every atom within 0.01 Å of its measured place."], "notes_on_the_results": {"notes": ["Relaxed NbSi₂: space group P6_222, 9 atoms in the primitive cell, 14.66 Å³ per atom, 5.63 g/cm³", "Neighbours: Nb has 10 Si (4 at 2.62, 4 at 2.74 and 2 at 2.84 Å) and 4 Nb at 3.26 Å. Si has 5 Si (2 at 2.57, 1 at 2.64 and 2 at 2.84 Å) and 5 Nb (2 at 2.62, 2 at 2.74 and 1 at 2.84 Å).", "Formation energy: −0.536 eV per atom, from bcc Nb (space group Im-3m) and Si (space group Fd-3m).", "Magnetism: no moments. No lower state came from starting with parallel spins.", "Band gap (BEEF-vdW): none, so it is a metal. The density of states at the Fermi level, averaged over about 0.1 eV, is 0.39 per eV per atom."]}, "run_times": {"this_calculation": ["VASP, BEEF-vdW single point, 4 runs (9 atoms): from 24 s (48 k-points, spin-polarised, light settings) to 89 s (245 k-points, spin-polarised, light settings) on 16 vCPUs, summing to 2.9 min.", "The learned potential PET-OMat, finite-difference Hessian to precondition DFT's relaxation, 2 runs (9 atoms): 9 to 10 s each on 4 vCPUs (AMD EPYC).", "VASP, BEEF-vdW relaxation, 2 runs (9 atoms): 1.8 min (180 k-points, 4 steps) and 3.1 min (384 k-points, 3 steps) on 16 vCPUs (AMD EPYC).", "VASP, BEEF-vdW single point with band energies (9 atoms, 384 k-points, bands at 100 k-points): 70 s on 16 vCPUs (AMD EPYC).", "Together these used 2.4 vCPU-hours."]}}